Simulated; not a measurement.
{"formula": "Na2CdCl4", "space_group": "Pbam", "property": "dielectric response", "method": {"name": "r²SCAN perturbation theory, at 0 K", "program": "dft", "known_error": "In our tests against measurements, in r²SCAN, electronic permittivities of main-group and closed-shell compounds were typically 4% too high (65 crystals), and static ones under 20 were 4% off (85, mostly measured at room temperature)."}, "notes": ["The indices and the reflectance, at normal incidence, hold well below the gap and above the vibrations, and the polarisability is by Clausius and Mossotti's relation. A single permittivity is a mean over directions, and the single index and the reflectance follow from the mean electronic permittivity. The principal indices are listed lowest first, and the birefringence is their spread.", "Tensors have x along a and y in the plane of a and b, and a Born tensor is that of the atom at its site's listed position, with a row for each direction of the field. An element's sites are numbered in the structure's order.", "The listed frequencies are harmonic, at Γ and transverse, with each degenerate set given once. Stability away from Γ wasn't calculated.", "The remaining notes are on the crystal's structure and ground state.", "The gap of a halide in r²SCAN is typically 25 to 35% too narrow, by our tests."], "caution": "The crystal's structure or ground state is in some doubt; see the notes after the results.", "structure": {"cell": {"a": 7.002, "b": 11.986, "c": 3.928}, "sites": [["Na", "4g", 0.0877, 0.3178, 0], ["Cd", "2b", 0, 0, 0.5], ["Cl", "4g", 0.2478, 0.0434, 0], ["Cl", "4h", 0.1254, 0.7964, 0.5]], "relaxed_in": "r²SCAN", "starting_structure": "a calculated one from the Materials Project"}, "values": {"static_permittivity": 7.65, "electronic_permittivity": 2.79, "ionic_permittivity": 4.86, "refractive_index": 1.67, "principal_refractive_indices": [1.647, 1.678, 1.69], "birefringence": 0.043, "reflectance_below_the_gap": 0.063, "electronic_polarisability_Å3_per_formula_unit": 14.7, "static_permittivity_tensor": [[6.67, 0, 0], [0, 9.32, 0], [0, 0, 6.96]], "electronic_permittivity_tensor": [[2.71, 0, 0], [0, 2.82, 0], [0, 0, 2.86]], "born_charges_e": [{"site": "Na", "mean": 1.15, "tensor": [[1.24, 0.05, 0], [0.14, 1.15, 0], [0, 0, 1.07]]}, {"site": "Cd", "mean": 2.28, "tensor": [[1.95, -0.13, 0], [-0.03, 2.26, 0], [0, 0, 2.63]]}, {"site": "Cl1", "mean": -1.19, "tensor": [[-1.25, -0.13, 0], [-0.18, -0.97, 0], [0, 0, -1.36]]}, {"site": "Cl2", "mean": -1.1, "tensor": [[-0.96, 0.14, 0], [0.11, -1.31, 0], [0, 0, -1.02]]}], "infrared_active_frequencies_cm-1": [46, 67, 70, 74, 100, 108, 119, 148, 157, 165, 167, 180, 180, 190, 195, 231, 236], "permittivity_that_each_adds": [0.44, 0.08, 0.09, 0.16, 0.59, 0.01, 0.72, 0.14, 1.23, 0.25, 0.84, 0.05, 0.0, 0.08, 0.08, 0.08, 0.0], "other_optical_frequencies_cm-1": [45, 56, 65, 93, 105, 111, 117, 119, 120, 123, 129, 132, 132, 161, 165, 173, 176, 179, 182, 206, 236, 238], "highest_polar_longitudinal_frequency_cm-1": 257}, "ground_state": {"method": "r²SCAN", "program": "dft", "energy_above_hull_meV_per_atom": 5, "magnetic_order": "none"}, "notes_on_the_results": {"notes": ["Of the 4.86 that the ions add to the mean permittivity, 1.23 comes from the vibration at 157 cm⁻¹ (kinetic energy 56% Cl, 26% Na and 18% Cd), 0.84 from that at 167 cm⁻¹ (57% Na and 41% Cl) and 0.72 from that at 119 cm⁻¹ (60% Cl and 30% Cd). The lowest vibration that adds 0.1 or more is at 46 cm⁻¹ (53% Cd and 40% Cl), and adds 0.44. The polar vibrations' mean frequency, weighted by what each adds and taken over inverse squares, is 100 cm⁻¹.", "The lowest optical vibration's kinetic energy is 73% Cd and 27% Cl, and the highest one's 87% Cl and 13% Na.", "The structure's symmetry forbids piezoelectricity.", "The remaining notes are on the crystal's structure and ground state.", "Learned potentials relaxed some other structures of this formula and put them higher, and DFT didn't calculate them, so one may still be lower."]}, "run_times": {"this_property": ["r²SCAN DFPT Γ-point phonons, permittivity and Born charges with their ground state (14 atoms, 30 k-points, further k-points of its own for the field's response): 61 s on 16 vCPUs (Intel Xeon)."]}}